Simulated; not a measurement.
{"formula": "Zr2Pd2AgAuIn2", "space_group": "P-4m2", "property": "Mössbauer parameters", "of": {"nucleus": "197Au"}, "method": {"name": "r²SCAN", "program": "dft", "known_error": "Those of linear gold(I) were 11 to 38% too small, and those of square-planar gold(III) up to 1.9 mm/s off, most of all where the measured one is near zero."}, "notes": ["Spin–orbit coupling is left out, which can move the gradients at and beside Au and In. In our tests it moved some heavy elements' by next to nothing, and Bi's in Bi₂Se₃ by over half.", "The line was fitted to shifts from −1.47 to +2.45 mm/s, so one outside that range may be further off."], "caution": "Some of these results are doubtful; see the notes after them.", "structure": {"cell": {"a": 4.718, "c": 6.666}, "sites": [["Zr", "2g", 0, 0.5, 0.2569], ["Pd", "1a", 0, 0, 0], ["Pd", "1c", 0.5, 0.5, 0.5], ["Ag", "1b", 0.5, 0.5, 0], ["Au", "1d", 0, 0, 0.5], ["In", "2g", 0, 0.5, 0.7553]], "relaxed_in": "r²SCAN", "starting_structure": "a calculated one from the Open Quantum Materials Database"}, "values": {"sites": {"Au": {"isomer_shift_mm_per_s": null, "quadrupole_splitting_mm_per_s": -0.01}}}, "ground_state": {"method": "r²SCAN", "program": "dft", "energy_above_hull_meV_per_atom": 48, "magnetic_order": "none"}, "notes_on_the_results": {"notes": ["The parameters are for atoms at rest. Velocities are for the γ ray of 77.3 keV. The splitting has the sign of eQVzz, for the ground level's tabulated quadrupole moment Q of +547 mb (Stone, IAEA, INDC(NDS)-0833, 2021).", "At Au the isomer shift comes out as +4.52 mm/s.", "At Au, a coarser mesh of k-points changes the quadrupole splitting by 0.01 mm/s.", "So its gradient, in 10²¹ V/m², isn't given as a value: Vzz = −0.072 along c and η = 0.", "By Löwdin's projections in the DFT code, Au's d orbitals hold 9.56 electrons, and dxy + dx²−y² − (dxz + dyz)/2 − dz² is +0.01, with z along the axis of Vzz. These counts move charge from anions to cations, so they compare only between sites with like neighbours, and to about 0.03 electron. A positive imbalance makes Vzz more positive, but uneven p orbitals, which aren't counted, often outweigh it.", "The isomer shift is against a source in Pt, from the density at the nucleus by a straight line that is fitted to the measured shifts of 12 sites. It misses those by nearly a fifth of their range, so the shift isn't given as a value."]}, "run_times": {"this_property": ["r²SCAN single point with electric field gradients (8 atoms, 2,592 k-points): 96 s on 4 vCPUs (Intel Xeon).", "r²SCAN single point with electric field gradients on a coarser k-mesh as a check (8 atoms, 1,280 k-points): 71 s on 4 vCPUs (Intel Xeon).", "r²SCAN single point (8 atoms, 576 k-points): 44 s on 4 vCPUs (AMD EPYC).", "Together these used 14 vCPU-minutes."]}}